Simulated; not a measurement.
{"formula": "Sr4CaPd2", "space_group": "Ima2", "property": "electric field gradients and quadrupole couplings", "method": {"name": "r²SCAN", "program": "our DFT code", "known_error": "In our tests on 74 crystals, 83 quadrupole couplings of various elements lay typically 10% from the measured ones, and within 25% four times in five, though small ones can be far off."}, "notes": ["The gradients are for atoms at rest. Vzz is the tensor's principal value of largest size. A coupling is the size of eQVzz/h, for the isotope's tabulated quadrupole moment Q (Stone, IAEA, INDC(NDS)-0833, 2021). A site's number counts its element's sites in the structure's order."], "caution": "Some of these results are doubtful; see the notes after them.", "values": {"sites": {"Sr1": {"Vzz_1e21_V_per_m2": 4.34, "asymmetry": 0.37, "isotope": "87Sr", "quadrupole_coupling_size_MHz": 32.0, "highest_NQR_line_MHz": 5.28}, "Sr2": {"Vzz_1e21_V_per_m2": -3.86, "asymmetry": 0.4, "isotope": "87Sr", "quadrupole_coupling_size_MHz": 28.4, "highest_NQR_line_MHz": 4.68}, "Sr3": {"Vzz_1e21_V_per_m2": 3.56, "asymmetry": 0.64, "isotope": "87Sr", "quadrupole_coupling_size_MHz": 26.3, "highest_NQR_line_MHz": 4.23}, "Ca": {"Vzz_1e21_V_per_m2": 1.68, "asymmetry": 0.03, "Vzz_axis": "at 78° to its shortest bond (to Pd)", "isotope": "43Ca", "quadrupole_coupling_size_MHz": 1.66, "highest_NQR_line_MHz": 0.355}, "Pd1": {"Vzz_1e21_V_per_m2": -5.41, "asymmetry": 0.91, "isotope": "105Pd", "quadrupole_coupling_size_MHz": 86.4, "highest_NQR_line_MHz": 23.2}, "Pd2": {"Vzz_1e21_V_per_m2": 3.72, "asymmetry": 0.3, "isotope": "105Pd", "quadrupole_coupling_size_MHz": 59.4, "highest_NQR_line_MHz": 17.5}}}, "structure": {"cell": {"a": 8.405, "b": 17.934, "c": 7.13}, "sites": [["Sr", "4b", 0.25, 0.0071, 0.0045], ["Sr", "4b", 0.25, 0.1131, 0.5], ["Sr", "8c", 0.0074, 0.6909, 0.5476], ["Ca", "4b", 0.25, 0.597, 0.9938], ["Pd", "4a", 0, 0, 0.3074], ["Pd", "4b", 0.25, 0.2387, 0.7857]], "relaxed_in": "r²SCAN", "starting_structure": "a calculated one from the Alexandria database"}, "ground_state": {"method": "r²SCAN", "program": "our DFT code", "energy_above_hull_meV_per_atom": 86, "magnetic_order": "none"}, "notes_on_the_results": {"notes": ["Among the atoms of Ca, Vzz lies along 2 different directions.", "The gradient at Pd1 and Pd2 is what is left of large parts that cancel. In our repeats of gradients over 0.3 × 10²¹ V/m² that passed our other checks, our DFT code's and VASP's sizes differed by over a quarter at 3 of 36 sites of Pd and 12 of 55 of Pt.", "At Sr1, Sr2, Sr3, Pd1 and Pd2, a coarser mesh of k-points may change the gradient by up to a quarter, or by 0.04 × 10²¹ V/m² where it is small.", "Where the asymmetry is near 1, Vzz's sign and axis say little."]}, "run_times": {"this_property": ["Our DFT code, r²SCAN single point with electric field gradients, 2 runs (14 atoms): 23 s (160 k-points) and 56 s (384 k-points) on 16 vCPUs (Intel Xeon)."]}}